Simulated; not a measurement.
{"formula": "SrB2O4", "space_group": "Pbcn", "property": "point defect", "of": {"defect": "C on O's site", "site": ["O", "8d", 0.2112, 0.3503, 0.1471]}, "method": {"name": "r²SCAN supercell at one k-point, searched from several starting structures in PBEsol, corrected for its size, and set against HSE06's band edges", "program": "VASP 6.6.1, with our DFT code for the band edges and the permittivity, and pydefect 0.10.1 for the correction", "known_error": "Twenty-four acceptors' levels were 0.26 eV from measured ones on average, and mostly too deep; formation energies were 0.5 eV off for Schottky and Frenkel pairs, nearly all in halides, and a like calculation of neutral oxygen vacancies was 0.8 eV off."}, "notes": ["Only the nearest neighbours are listed, so longer bonds may be left out.", "The remaining notes are on the crystal's structure and ground state.", "A real form can lie above another if it is made at high pressure or temperature. DFT can also misrank two forms, as r²SCAN puts rutile above anatase, and hcp Co above bcc.", "The gap in r²SCAN is typically 20 to 30% too narrow, by our tests."], "caution": "Some of these results are doubtful; see the notes after them.", "structure": {"cell": {"a": 12.033, "b": 4.343, "c": 6.583}, "sites": [["Sr", "4c", 0, 0.2382, 0.25], ["B", "8d", 0.1943, 0.3305, 0.6262], ["O", "8d", 0.091, 0.2364, 0.5944], ["O", "8d", 0.2112, 0.3503, 0.1471]], "relaxed_in": "r²SCAN", "starting_structure": "a measured one from the Crystallography Open Database"}, "values": {"stable_charges": null, "transition_levels": null, "formation_energy_with_fermi_level_at_valence_band_top_eV": null, "formation_energy_with_fermi_level_in_mid_gap_eV": null}, "ground_state": {"method": "r²SCAN", "program": "our DFT code", "energy_above_hull_meV_per_atom": 7, "magnetic_order": "none"}, "notes_on_the_results": {"notes": ["Charges from +2 to −2 were calculated, in a supercell of 112 atoms whose images lie 10.9 Å apart. There, at one mean-value k-point, away from Γ, VASP relaxed 16 defect structures with PBEsol, and then, with r²SCAN, the best at each charge that the defect held. A relaxation stops, often at its first step in the second functional, once it is predicted to gain under 4 meV more in the first or 8 meV in the second, and that gain is counted. One that runs out of steps may have up to 50 meV left. The size correction (after Kumagai and Oba) uses a static permittivity of 5.4 to 7.4 by axis. Of two sites it is on the one that is lowest at a charge of −2, by 2.89 eV in PBEsol. Its other charges were started only there, and on another site its levels may differ.", "The band edges are HSE06's, by our DFT code, 6.8 eV apart. Aligned by the mean electrostatic potential, HSE06's valence-band top lies 0.86 eV below r²SCAN's, and its conduction-band bottom 0.35 eV above r²SCAN's, whose gap is 5.62 eV with the supercell's settings. Unless it is said below, a deep level stays put while those edges move, so its depth changes by that edge's shift.", "The defect's levels aren't settled, since at a charge of +2 a run didn't finish or didn't settle.", "The study goes on without counting those runs of the defect, so none of the numbers below is settled. As the Fermi level rises through the gap, the defect's charge goes from +2 to +1, then 0, then −1, then −2. (+2/+1) lies 0.98 eV above the valence-band top and 5.85 eV below the conduction-band bottom. (+1/0) lies 2.59 eV above the valence-band top and 4.24 eV below the conduction-band bottom. (0/−1) lies 3.65 eV above the valence-band top and 3.19 eV below the conduction-band bottom. (−1/−2) lies 5.34 eV above the valence-band top and 1.49 eV below the conduction-band bottom.", "At a charge of −2, it has 3 B at 1.50 to 1.66 Å, where O had 2 B at 1.40 Å, and lies 1.0 Å off the site. At a charge of −1, with one unpaired electron and 66% of the atoms' spin on one C, it has 3 B at 1.54 to 1.69 Å, where O had 2 B at 1.40 Å, and lies 0.9 Å off the site. At a charge of 0, it has 3 B at 1.56 to 1.61 Å and 1 O at 1.57 Å, where O had 2 B at 1.40 Å, and lies 1.1 Å off the site, and one O atom has moved 1.1 Å towards the defect's site. At a charge of +1, with one unpaired electron and 63% of the atoms' spin on one C, it has 1 O at 1.46 Å and 2 B at 1.54 to 1.61 Å, where O had 2 B at 1.40 Å, and lies 0.4 Å off the site, and one O atom has moved 1.3 Å towards the defect's site. At a charge of +2, it has 1 O at 1.32 Å and 1 B at 1.58 Å, where O had 2 B at 1.40 Å (of which 1 B is now 1.69 Å away), and lies 0.5 Å off the site, and one O atom has moved 1.4 Å towards the defect's site.", "Formation energy, not settled: 3.19 eV with the Fermi level in mid-gap (−0.38 eV at the valence-band top and −1.48 eV at the conduction-band bottom), under the conditions of growth that favour the defect most, with chemical potentials, counted from the elements at 0 K, of 0.00 eV for C and −4.39 eV for O, in equilibrium with elemental C, solid SrB₆ from the Materials Project and solid Sr₃(BO₃)₂ from the Materials Project. Where the energy is below zero, the defect would form until it had moved the Fermi level.", "At a charge of −1 the defect can capture a hole from the valence-band top, which frees 3.65 eV. Its luminescence isn't settled, since its levels aren't, so these numbers are only for information. The atoms then move, by 6.3 amu^½ Å in mass-weighted distance, and give 1.81 eV to phonons, so the emission peaks at 1.84 eV. Of that relaxation, 0.38 eV is the correction for the cell's size, mostly for the ions' polarisation beyond it. The motion and its forces are only those within the cell. By the forces that set off that motion, the phonons' mean energy is 64 meV, and so the Huang–Rhys factor is 28. That makes the band 0.80 eV wide at half its height in the cold, and 0.87 eV at 300 K. The two states' parabolas cross 0.47 eV up, which is the classical barrier to capture without light. Any error in HSE06's gap passes into these energies.", "At a charge of +2 at least one starting structure didn't settle, or rearranged the whole cell, and is left out.", "The remaining notes are on the crystal's structure and ground state.", "The crystal lies 7 meV per atom above another structure of this formula, one built by analogy with a form of SrB₂S₄, in space group P2_1/c."]}, "run_times": {"this_property": ["Our DFT code, r²SCAN single point (28 atoms, 24 k-points): 12 s on 4 vCPUs (Intel Xeon 6975P-C).", "Our DFT code, HSE06 single point with band energies (28 atoms, 30 k-points, bands at 1 k-point): 88 s on 16 vCPUs (AMD EPYC).", "Our DFT code, r²SCAN single point with band energies (28 atoms, 64 k-points, bands at 4 k-points): 18 s on 4 vCPUs (AMD EPYC).", "Our DFT code, r²SCAN DFPT Γ-point phonons, permittivity and Born charges with their ground state (28 atoms, 24 k-points, further k-points of its own for the field's response): 5 s on one H100 GPU.", "pydefect, finite-size charge corrections, 16 runs: 2 to 4 s each on 4 vCPUs, summing to 42 s.", "Its runs, timed or not, include those on the perfect crystal, and any on an element, but not those behind its hull of competing phases."]}}